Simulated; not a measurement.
{"material": "amorphous Ga₂₈Sb₁₅Ge₁₄Te₄₃", "family": "selector and phase-change alloys", "design": {"base": "Te", "second": "Ga", "second_percent": 28, "third": "Sb", "third_percent": 15, "fourth": "Ge", "fourth_percent": 14}, "nominal_atomic_percent": {"Ga": 28.0, "Ge": 14.0, "Sb": 15.0, "Te": 43.0}, "method": "One cell of this glass, which learned potentials quenched from the melt and DFT then relaxed. One cell's values scatter about the glass's. The melts were cooled under a load, which was chosen to bring six trial glasses near their measured densities. So fast a quench leaves more disorder than a real glass has, and the composition may really crystallise or unmix. VASP then calculated the cells in r²SCAN+rVV10 at one k-point, without spin. A cell counts as relaxed if no force is over 0.15 eV/Å. A learned potential proposes how the ions follow a strain or a field, and directions in which it slides are pinned. That can leave one cell's modulus a fifth too high. The moduli are Voigt's averages, an upper bound. Neighbours are counted within 0.4 Å of the sum of their covalent radii but not across four-membered rings, and their means are over the atoms. The mean bond length averages each kind of bond's median. The formation energy is from the elements' crystals and molecules, whose runs had their own cutoff and k-meshes, with no correction. The electrons' responses are plain r²SCAN's. The spectrum is of independent electrons on a finer mesh, with the empty bands raised by HSE06's shift. Tauc's line is fitted where α is 100,000 to 400,000 per cm. The index is at 1550 nm, from that spectrum alone. The index leaves out the defects' absorption, below the Tauc gap or under 0.25 eV in r²SCAN. A nearly gapless cell's index can be a fifth from the others'.", "check_against_measurements": {"summary": "Against measurements on chalcogenide films and glasses, this method's mean error, and its root-mean-square error in a change, were: density 3% low and 4% (32 cases, and 1 with no value); Young's modulus 14% low and 20% (32 cases); index 7% high and 11% (18 cases); dielectric constant κ 4% high and 24% (8 cases, and 2 with no value); Tauc gap 22% low and 29% (27 cases). Over amorphous materials of all sorts, they were 1% high and 2% for 50 bond lengths, and 1% high and 13% for 53 coordination numbers. Between like materials the Tauc gap did no better than predicting no change. There were too few cases to judge dielectric constant κ. No formation energy or thermal conductivity was compared.", "properties": {"density": {"bar": "met", "least_change_taken_as_resolved": "10%"}, "Young's modulus": {"bar": "missed, with an error in a change of 20%, against a bar of 13% and 44% for predicting no change", "least_change_taken_as_resolved": "22%"}, "refractive index": {"bar": "missed, with an error in a change of 11%, against a bar of 3.5% and 22% for predicting no change", "least_change_taken_as_resolved": "13%"}, "mean bond length": {"bar": "missed, with an error in a change of 2.7% among films, against a bar of 2% and 22% for predicting no change", "least_change_taken_as_resolved": "4%"}, "mean coordination number": {"bar": "missed, with an error in a change of 13% (15% among films), against a bar of 10% and 69% for predicting no change", "least_change_taken_as_resolved": "17%"}}, "failed": {"Tauc gap, between like materials": "an error in a change of 29%, against a bar of 9% and 24% for predicting no change"}}, "doubts": ["Its gap in r²SCAN is under 0.25 eV on the spectrum's finer mesh, and defect levels often inflate such a cell's ε∞, which here is 13.8."], "atoms_in_the_cell": {"Ga": 27, "Ge": 14, "Sb": 15, "Te": 42}, "density_g_per_cm3": 5.478, "youngs_modulus_gpa": 34.32, "mean_coordination": 3.306, "mean_bond_length_angstrom": 2.681, "formation_energy_ev_per_atom": -0.129, "static_dielectric_constant": 18.94, "refractive_index": 4.092, "tauc_gap_ev": 0.704, "bulk_modulus_gpa": 24.148, "shear_modulus_gpa": 13.585, "electronic_dielectric_constant": 13.79, "hse06_gap_between_levels_at_gamma_ev": 0.509, "failures": [], "structure_from_the_learned_potential": {"cubic_cell_side_angstrom": 14.478, "positions_angstrom": {"Ga": [[5.898, 9.533, 2.559], [4.404, 3.791, 12.522], [8.329, 5.11, 3.168], [8.011, 3.408, 13.95], [9.304, 7.715, 0.034], [9.464, 1.041, 1.461], [12.174, 6.534, 4.523], [0.974, 14.17, 1.514], [0.321, 11.461, 13.461], [0.833, 13.562, 9.749], [0.01, 9.693, 8.736], [5.979, 13.727, 3.931], [9.284, 7.765, 6.984], [8.481, 0.131, 12.973], [12.384, 10.349, 6.257], [4.881, 6.255, 9.097], [3.029, 11.498, 3.367], [6.123, 2.76, 6.298], [2.46, 3.246, 1.306], [7.92, 11.685, 10.282], [2.146, 8.333, 11.041], [6.648, 10.929, 6.417], [13.268, 8.711, 1.593], [12.136, 0.251, 6.712], [13.027, 2.087, 10.132], [12.254, 12.721, 3.313], [10.608, 3.623, 6.767]], "Ge": [[0.185, 3.931, 6.413], [1.861, 5.634, 3.346], [8.812, 5.347, 6.963], [12.567, 8.043, 12.473], [10.299, 8.391, 9.165], [0.289, 2.411, 8.375], [2.714, 2.576, 8.795], [11.596, 0.506, 2.557], [2.283, 5.159, 5.817], [1.363, 5.694, 13.909], [4.039, 12.198, 1.187], [7.4, 5.38, 9.014], [0.547, 7.712, 12.774], [4.338, 4.011, 9.987]], "Sb": [[4.058, 6.154, 13.886], [5.603, 13.63, 8.705], [9.338, 4.893, 10.901], [0.049, 4.107, 2.091], [12.358, 12.366, 14.031], [11.698, 6.527, 10.408], [5.415, 0.005, 1.435], [4.229, 11.51, 7.327], [8.956, 10.045, 13.279], [14.449, 2.302, 4.362], [11.689, 1.996, 4.793], [3.237, 7.314, 7.193], [11.493, 10.486, 12.106], [1.207, 4.215, 11.712], [4.216, 5.096, 2.089]], "Te": [[6.757, 5.162, 5.318], [4.672, 8.127, 10.95], [1.207, 11.009, 10.76], [1.044, 9.307, 0.314], [7.859, 5.904, 13.108], [0.369, 12.044, 2.919], [0.264, 14.434, 7.255], [13.42, 1.185, 0.788], [2.888, 1.02, 2.702], [10.922, 4.853, 2.975], [3.738, 9.075, 3.955], [0.492, 10.65, 6.388], [11.416, 10.663, 1.744], [12.967, 3.777, 12.1], [5.311, 10.227, 0.099], [8.187, 9.059, 10.655], [7.965, 7.654, 2.355], [7.533, 0.811, 5.365], [10.732, 8.731, 4.95], [13.531, 14.33, 11.426], [9.745, 13.303, 11.166], [0.927, 7.155, 8.968], [2.398, 2.2, 13.317], [6.554, 2.831, 8.957], [7.463, 2.888, 1.997], [3.152, 0.322, 10.078], [12.598, 5.477, 6.923], [2.311, 13.153, 13.872], [3.652, 13.303, 5.245], [3.434, 2.667, 6.143], [14.441, 7.742, 3.806], [10.821, 1.664, 8.638], [8.212, 13.292, 0.749], [7.364, 11.412, 3.906], [6.481, 1.941, 12.478], [5.562, 12.246, 11.153], [11.861, 6.817, 0.229], [10.26, 2.1, 13.594], [11.041, 12.538, 5.622], [8.276, 12.436, 7.823], [6.797, 8.454, 7.023], [11.9, 10.444, 8.831]]}}, "structure_relaxed_by_dft": {"cubic_cell_side_angstrom": 14.514, "positions_angstrom": {"Ga": [[5.925, 9.557, 2.521], [4.426, 3.75, 12.548], [8.3, 5.089, 3.148], [8.026, 3.313, 14.023], [9.336, 7.698, 0.002], [9.489, 1.022, 1.545], [12.081, 6.623, 4.48], [0.985, 14.181, 1.536], [0.245, 11.579, 13.496], [0.767, 13.604, 9.831], [14.48, 9.727, 8.766], [5.967, 13.748, 3.923], [9.26, 7.798, 6.998], [8.468, 0.072, 13.049], [12.36, 10.366, 6.255], [4.856, 6.26, 9.174], [3.034, 11.488, 3.346], [6.159, 2.746, 6.326], [2.473, 3.19, 1.279], [7.9, 11.655, 10.277], [2.152, 8.352, 11.077], [6.634, 10.926, 6.42], [13.149, 8.808, 1.613], [12.2, 0.325, 6.796], [13.086, 2.167, 10.181], [12.313, 12.775, 3.386], [10.693, 3.69, 6.726]], "Ge": [[0.263, 4.022, 6.405], [2.261, 5.869, 3.312], [8.841, 5.38, 6.947], [12.62, 8.013, 12.496], [10.344, 8.317, 9.179], [0.31, 2.484, 8.402], [2.758, 2.524, 8.857], [11.676, 0.497, 2.575], [2.441, 5.098, 5.738], [1.45, 5.817, 14.094], [4.05, 12.216, 1.169], [7.458, 5.411, 9.035], [0.586, 7.763, 12.852], [4.426, 3.956, 10.024]], "Sb": [[4.215, 6.078, 13.948], [5.503, 13.639, 8.673], [9.419, 4.818, 10.888], [0.248, 4.388, 2.112], [12.307, 12.514, 14.029], [11.787, 6.453, 10.423], [5.409, 0.004, 1.41], [4.177, 11.486, 7.276], [8.981, 10.023, 13.264], [0.006, 2.477, 4.284], [11.808, 2.045, 4.821], [3.223, 7.247, 7.219], [11.552, 10.484, 12.152], [1.2, 4.403, 11.826], [4.489, 4.767, 1.976]], "Te": [[6.747, 5.173, 5.317], [4.67, 8.158, 10.999], [1.128, 11.075, 10.807], [0.901, 9.437, 0.342], [7.963, 5.824, 13.125], [0.369, 12.035, 2.904], [0.271, 14.488, 7.353], [13.492, 1.162, 0.819], [2.879, 1.01, 2.74], [10.886, 4.841, 2.95], [3.778, 9.068, 3.921], [0.434, 10.688, 6.41], [11.378, 10.845, 1.723], [13.017, 3.831, 12.213], [5.346, 10.253, 0.074], [8.222, 9.026, 10.647], [7.973, 7.659, 2.324], [7.545, 0.763, 5.405], [10.619, 8.811, 4.957], [13.355, 14.324, 11.35], [9.686, 13.334, 11.179], [0.932, 7.182, 8.984], [2.345, 2.227, 13.242], [6.671, 2.818, 8.965], [7.456, 2.793, 2.053], [3.144, 0.257, 10.138], [12.637, 5.564, 6.888], [2.306, 13.214, 13.912], [3.61, 13.308, 5.222], [3.504, 2.532, 6.277], [14.247, 7.823, 3.717], [10.847, 1.787, 8.669], [8.174, 13.297, 0.799], [7.361, 11.429, 3.913], [6.472, 1.883, 12.516], [5.548, 12.279, 11.151], [11.881, 6.832, 0.237], [10.28, 1.994, 13.656], [11.085, 12.647, 5.679], [8.264, 12.439, 7.838], [6.761, 8.473, 7.132], [11.885, 10.428, 8.84]]}}, "run_times": ["melt and quench on a learned NEP in LAMMPS, and an anneal on PET-MAD-S 1.6, 6 runs (98 to 102 atoms): 651 to 689 s each on 4 vCPUs (Intel Xeon).", "r²SCAN+rVV10 relaxation in VASP, 6 runs (98 to 102 atoms): 517 to 760 s each on 16 vCPUs (AMD EPYC, Intel Xeon).", "r²SCAN response to a field in VASP, 4 runs (98 to 102 atoms): 2,447 to 3,560 s each on 16 vCPUs (AMD EPYC).", "r²SCAN+rVV10 force constants in VASP, 4 runs (98 to 102 atoms): 532 to 1,049 s each on 16 vCPUs (AMD EPYC).", "r²SCAN+rVV10 elastic constants in VASP, 6 runs (98 to 102 atoms): 790 to 1,578 s each on 16 vCPUs (AMD EPYC).", "HSE06 levels in VASP, 4 runs (98 to 102 atoms): 148 to 239 s each on 16 vCPUs (AMD EPYC, Intel Xeon).", "r²SCAN optical spectrum in VASP, 4 runs (98 to 102 atoms): 413 to 548 s each on 16 vCPUs (AMD EPYC)."]}